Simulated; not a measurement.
{"formula": "Ca2ZnWN4", "space_group": "Pmn2_1", "property": "Seebeck coefficient against doping and temperature", "of": {"carriers": "holes"}, "method": {"name": "Boltzmann equation at a constant relaxation time, on HSE06's bands with spin–orbit coupling, as our own script fitted them to its levels and r²SCAN's", "program": "The DFT code and BoltzTraP2 26.3.1", "known_error": "In our only tests with gaps over 1 eV in r²SCAN, on three oxides and TiCoSb, whose gaps reach 2.2 eV, it fell short of all 14 measured coefficients, typically by a third."}, "notes": ["BoltzTraP2 interpolated the bands from 171 k-points that symmetry leaves distinct, and misses further points near the edges by about 1 meV.", "Each mass is that of one parabolic band with as many holes and the same conductivity or Seebeck coefficient.", "The values without an axis are for grains of all orientations side by side.", "While one sign of carrier conducts, the coefficient depends on how the relaxation time changes with energy, and not on its length. The second set of values has scattering in proportion to the density of states, which in doped crystals missed measurements by more, nearly always falling short, and sometimes had the wrong sign.", "Doping only moves the Fermi level in the static crystal's bands, which is crude at 10²¹ per cm³. Phonon drag and polarons are left out, and whether the crystal can be so doped or so heated isn't calculated.", "The remaining notes are on the crystal's structure and ground state.", "The gap in r²SCAN is typically 20 to 30% too narrow, by our tests."], "caution": "Some of these results are doubtful; see the notes after them.", "structure": {"cell": {"a": 6.98, "b": 6.327, "c": 5.475}, "sites": [["Ca", "4b", 0.2477, 0.1827, 0], ["Zn", "2a", 0, 0.3376, 0.4849], ["W", "2a", 0, 0.6608, 0.9805], ["N", "2a", 0, 0.3963, 0.1231], ["N", "2a", 0, 0.6231, 0.6468], ["N", "4b", 0.2292, 0.8104, 0.0544]], "relaxed_in": "r²SCAN", "starting_structure": "a calculated one from the Alexandria database"}, "values": {"net_doping_per_cm3": [1e+18, 1e+19, 1e+20, 1e+21], "seebeck_coefficient_microvolt_per_K": {"300 K": [739, 541, 346, 169], "600 K": [823, 625, 427, 232], "900 K": [861, 662, 464, 267]}, "seebeck_coefficient_with_scattering_by_density_of_states_microvolt_per_K": {"300 K": [642, 444, 251, 94], "600 K": [772, 574, 377, 195], "900 K": [836, 638, 440, 249]}, "seebeck_coefficient_by_axis_microvolt_per_K": {"a": {"300 K": [710, 512, 318, 154], "600 K": [825, 626, 429, 240], "900 K": [882, 684, 486, 291]}, "b": {"300 K": [746, 548, 351, 168], "600 K": [814, 616, 418, 221], "900 K": [841, 642, 444, 244]}, "c": {"300 K": [748, 550, 355, 181], "600 K": [839, 641, 443, 249], "900 K": [883, 685, 486, 290]}}, "conductivity_over_relaxation_time_1e18_per_ohm_m_s": {"300 K": [0.0061, 0.061, 0.6, 5.1], "600 K": [0.0041, 0.041, 0.41, 3.9], "900 K": [0.0034, 0.034, 0.33, 3.2]}, "conductivity_over_relaxation_time_by_axis_1e18_per_ohm_m_s": {"a": {"300 K": [0.0035, 0.035, 0.34, 2.5], "600 K": [0.0021, 0.021, 0.21, 1.9], "900 K": [0.0018, 0.018, 0.18, 1.8]}, "b": {"300 K": [0.01, 0.1, 1.0, 9.0], "600 K": [0.0069, 0.069, 0.69, 6.4], "900 K": [0.0053, 0.053, 0.52, 5.0]}, "c": {"300 K": [0.0045, 0.045, 0.44, 3.9], "600 K": [0.0034, 0.034, 0.34, 3.2], "900 K": [0.003, 0.03, 0.3, 2.9]}}, "fermi_level_below_the_valence_band_top_eV": {"300 K": [-0.15, -0.09, -0.03, 0.04], "600 K": [-0.38, -0.26, -0.14, -0.01], "900 K": [-0.62, -0.44, -0.26, -0.08]}, "conductivity_mass_in_electron_masses": {"300 K": [4.6, 4.6, 4.7, 5.5], "600 K": [6.8, 6.8, 6.9, 7.3], "900 K": [8.4, 8.4, 8.4, 8.8]}, "seebeck_mass_in_electron_masses": {"300 K": [6.7, 6.7, 6.8, 7.3], "600 K": [6.4, 6.4, 6.4, 6.3], "900 K": [5.7, 5.7, 5.7, 5.6]}, "highest_power_factor_over_relaxation_time_1e10_W_per_m_K2_s": {"300 K": 15, "600 K": 21, "900 K": 23}, "doping_at_that_power_factor_per_cm3": {"300 K": 1e+21, "600 K": 1e+21, "900 K": 1e+21}, "seebeck_coefficient_at_that_power_factor_microvolt_per_K": {"300 K": 169, "600 K": 232, "900 K": 267}, "gap_of_these_bands_eV": 3.38}, "ground_state": {"method": "r²SCAN", "program": "dft", "energy_above_hull_meV_per_atom": 58, "magnetic_order": "none"}, "notes_on_the_results": {"notes": ["The bands are r²SCAN's, corrected by a fit to HSE06's own levels at 38 k-points. Near the edges the fit misses a point that is left out of it by about 3 meV, on average.", "The bands have a gap of 3.38 eV, against a gap of 2.64 eV in r²SCAN with spin–orbit coupling.", "Within 0.3 eV of their top, the valence bands have maxima at the zone-boundary point k = (0.5, 0.5, 0) (one valley, shared by 2 bands), at the zone-boundary point k = (0.5, 0, 0.5) (one valley, 0.12 eV lower), at the zone-boundary point k = (0.5, 0.5, 0) (one valley, 0.25 eV lower), at the zone-boundary point k = (0, 0, 0.5) (one valley, 0.25 eV lower) and further off at other points. Here k is in the reciprocal axes of the conventional cell. Valleys with a barrier of under 15 meV between them count as one.", "The highest power factor is sought among the dopings of 10¹⁷ to 10²¹ per cm³ that give the coefficient the carriers' own sign, and leave the Fermi level within 0.5 eV of the gap. At 300, 600 and 900 K it is still rising at one of those limits.", "The remaining notes are on the crystal's structure and ground state.", "The crystal lies 58 meV per atom above another structure of this formula, one from our own calculations in space group P2_1/m."]}, "run_times": {"this_property": ["r²SCAN+SOC single point with band energies, 6 runs (16 atoms, 48 k-points): from 21 s (bands at 4 k-points) to 48 s (bands at 84 k-points) on 16 vCPUs (Intel Xeon), summing to 3.1 min.", "Gaussian-process model of a hybrid's correction to the bands, 3 runs: 1 to 2 s each on 4 vCPUs (AMD EPYC), summing to 5 s.", "HSE06+SOC single point with band energies, 3 runs (16 atoms, 3×3×3 k-mesh, light settings): from 2.2 min (bands at 9 k-points) to 5.8 min (bands at 12 k-points) on 16 vCPUs, summing to 12 min.", "BoltzTraP2, band interpolation and Boltzmann transport (16 atoms, 22 bands, 171 irreducible k-points): 7 s on 4 vCPUs (AMD EPYC).", "BoltzTraP2, band interpolation and search for valleys (16 atoms, 22 bands, 171 irreducible k-points): 4 s on 4 vCPUs (AMD EPYC).", "Together these used 3.9 vCPU-hours."]}}